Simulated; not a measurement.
{"formula": "Sn3SbTe4", "space_group": "I4/mmm", "property": "electric field gradients and quadrupole couplings", "method": {"name": "r²SCAN+rVV10", "program": "dft", "known_error": "In our tests on 74 crystals, 83 quadrupole couplings of various elements lay typically 10% from the measured ones, and within 25% four times in five, though small ones can be far off."}, "notes": ["Spin–orbit coupling is left out, which can move the gradients at and beside Sn, Sb and Te. In our tests it moved some heavy elements' by next to nothing, and Bi's in Bi₂Se₃ by over half."], "caution": "Some of these results are doubtful; see the notes after them.", "values": {"sites": null}, "structure": {"cell": {"a": 6.331, "c": 12.552}, "sites": [["Sn", "2a", 0, 0, 0], ["Sn", "4d", 0, 0.5, 0.25], ["Sb", "2b", 0, 0, 0.5], ["Te", "4c", 0, 0.5, 0], ["Te", "4e", 0, 0, 0.2517]], "relaxed_in": "r²SCAN+rVV10", "starting_structure": "a calculated one from the Alexandria database"}, "ground_state": {"method": "r²SCAN+rVV10", "program": "dft", "energy_above_hull_meV_per_atom": 56, "magnetic_order": "none"}, "notes_on_the_results": {"notes": ["The gradients are for atoms at rest. Vzz is the tensor's principal value of largest size, in 10²¹ V/m², and η its asymmetry. C_Q is the size of eQVzz/h, for ¹²¹Sb, which has spin 5/2 and Q = −543 mb (Stone, IAEA, INDC(NDS)-0833, 2021). A site's number counts its element's sites in the structure's order. None is given as a value, since a gradient at Sb didn't settle.", "The gradient at Sb didn't settle, since its Vzz of about +13.57 changes by 4.97 on a coarser mesh of k-points.", "Vzz at other sites: Sn1 −3.74, Sn2 −0.06, Te1 +13.6, Te2 +8.33. Vzz at Sn is unsure, since it changes much with the k-points.", "At another element's site that isn't called unsure, a coarser mesh of k-points may change the gradient by up to a quarter, or by 0.04 × 10²¹ V/m² where it is small."]}, "run_times": {"this_property": ["r²SCAN+rVV10 single point with electric field gradients, 2 runs (8 atoms): 10 s (800 k-points) and 16 s (1,600 k-points) on 16 vCPUs (AMD EPYC)."]}}